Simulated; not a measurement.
{"formula": "Lu2Ru2O7", "space_group": "Fd-3m", "property": "a calculation that gave no result", "of": {"calculation": "a search for hops corrected by DFT", "settings": {"ion": "Lu", "by": "vacancy", "directions": 1}}, "method": {"name": "a search for hops corrected by DFT, for the crystal as relaxed in r²SCAN", "program": "UPET 0.3.1, and the DFT code"}, "notes": ["The remaining notes are on the crystal's structure and ground state.", "r²SCAN can choose the wrong magnetic order, or give one to a crystal that really has none."], "caution": "The crystal's structure or ground state is in some doubt; see the notes after the results.", "structure": {"origin_choice": 2, "cell": {"a": 10.051}, "sites": [["Lu", "16c", 0, 0, 0], ["Ru", "16d", 0.5, 0.5, 0.5], ["O", "8a", 0.125, 0.125, 0.125], ["O", "48f", 0.4111, 0.125, 0.125]], "relaxed_in": "r²SCAN", "starting_structure": "a calculated one from the Materials Project"}, "ground_state": {"method": "r²SCAN", "program": "dft", "energy_above_hull_meV_per_atom": 0, "magnetic_order": "antiferromagnetic", "kind_of_order_is_decided_in_this_method": false}, "notes_on_the_results": {"notes": ["No barrier is given for Lu by vacancies, since DFT didn't settle the saddle in 10 steps from the learned potential's structure. The search ran in the learned potential PET-OMat, in a supercell of 88 atoms that repeats every 10.1 Å, with the crystal's lattice held. The vacancy is made by removing Lu³⁺, against a uniform background charge. The crystal's gap is too narrow to tell whether the vacancy keeps that charge, or passes some of it to the bands. Energies are counted from the vacancy's lowest form, and the potential's values, with the same correction for the cell's size, are in brackets. Those values and all of the potential's other figures below come from structures that the potential relaxed and DFT didn't. The hop calculated in r²SCAN is one of 3.55 Å along ⟨110⟩, with its saddle at 2.99 eV (2.17). DFT's steps broke off before they had settled the saddle at 2.99 eV, so that energy is only the last step's, and is no result. The potential's own energies, on structures that it relaxed and DFT didn't, give 2.17 eV. Taken as they stand, DFT's give a path in all three directions at 2.99 eV, which includes 0.00 eV for the cell's size, from structures that the potential relaxed and DFT didn't. That figure comes from a run that broke down, so it is no result. In the supercell the potential has 2.17 eV for the saddle that limits its own easiest path, and on the same structures, with no atom moved, a second potential, MACE-MPA-0, has 2.19 eV.", "The remaining notes are on the crystal's structure and ground state.", "The magnetic order is undecided, since the states that were compared may fill their orbitals differently.", "In its magnetic order, a distortion shifts atoms by up to 0.02 Å, which is averaged out in the structure that is given.", "Without a U, the gap in r²SCAN of a compound with moments on an open d shell can be several times too narrow.", "The ground state leaves out spin–orbit coupling, which is strong on Ru, and can change or remove the moments, and with them the order and any gap."]}, "run_times": {"this_calculation": ["The learned potential PET-OMat, relaxations and nudged elastic bands for a vacancy's hops, then single points of the smaller cell in MACE-MPA-0 (87 atoms, at least 1 path, minima and saddles relaxed again with 175 atoms): 1.9 min on 16 vCPUs (Intel Xeon).", "The learned potential PET-OMat, finite-difference Hessian to precondition DFT's steps, 2 runs (87 atoms): 79 to 81 s each on 4 vCPUs (AMD EPYC).", "r²SCAN single point, 20 runs (87 atoms, 4 k-points, spin-polarised, charged cell): 34 to 64 s each on 16 vCPUs (AMD EPYC), summing to 16 min.", "Together these used 4.9 vCPU-hours."]}}